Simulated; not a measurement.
{"formula": "K2ScSi4O10F", "space_group": "I4/m", "property": "orbital make-up of the electronic states", "method": {"name": "r²SCAN, with Löwdin's projections of the states", "program": "our DFT code", "known_error": "In our tests on 61 crystals, our DFT code and VASP agreed within 0.05 eV on a centre and 1 point on a share nine times in ten, but another choice of orbitals often changes a share by 10 to 60% of itself, and typically moves a centre by 0.1 eV, or by 0.3 for an early metal's d and 0.7 for a metal's p."}, "notes": ["Our DFT code projects the states on free atoms' orbitals, made orthogonal by Löwdin's method, and our own script averages over energy, so counts and shares are approximate.", "A shell's centre is the mean energy of the middle 80% of its filled states, over all its element's atoms, and its marks are the means around their 10% and 90% points. Its count includes its share of the bonds, so a formally empty shell has one too.", "What a shell has below the lowest energy that is counted, as in the 2s bands of N, O and F, is left out, so its count can be short.", "Energies are from the valence-band top, and states are counted down to −12 eV, or −17 for K 3p. A shell may have gaps between its marks, so its centre is a mean and needn't be a level. Weight in a distant band can pull a mark far out, and the centre too.", "The shares of the highest filled and the lowest empty state are means over any states that are degenerate with them. Those within 0.3 eV can differ, since a flatter band nearby can outweigh that state.", "The d shell of Sc is wide enough to take in part of the neighbours' states, so its weight in the filled states can be too high.", "The remaining notes are on the crystal's structure and ground state.", "The gap in r²SCAN is typically 20 to 30% too narrow, by our tests."], "caution": "Some of these results are doubtful; see the notes after them.", "structure": {"cell": {"a": 11.221, "c": 8.169}, "sites": [["K", "8h", 0.1832, 0.1819, 0], ["Sc", "4e", 0, 0, 0.2551], ["Si", "16i", 0.0112, 0.6863, 0.3084], ["O", "8h", 0.183, 0.4466, 0], ["O", "16i", 0.0014, 0.1842, 0.2348], ["O", "16i", 0.1138, 0.6149, 0.2048], ["F", "2a", 0, 0, 0], ["F", "2b", 0, 0, 0.5]], "relaxed_in": "r²SCAN", "starting_structure": "a measured one from the Crystallography Open Database"}, "values": {"filled_shells": {"K 3p": {"electrons_per_atom": 6.0, "centre_eV": -11.11, "lower_mark_eV": -11.2, "upper_mark_eV": -11.1}, "Sc 3d": {"electrons_per_atom": 1.1, "centre_eV": -3.0, "lower_mark_eV": -4.5, "upper_mark_eV": -1.0}, "Si 3p": {"electrons_per_atom": 0.9, "centre_eV": -4.69, "lower_mark_eV": -7.4, "upper_mark_eV": -1.7}, "O 2p": {"electrons_per_atom": 5.2, "centre_eV": -2.69, "lower_mark_eV": -6.7, "upper_mark_eV": -0.5}, "F 2p": {"electrons_per_atom": 5.6, "centre_eV": -3.38, "lower_mark_eV": -4.5, "upper_mark_eV": -2.3}}, "shares_within_0.3_eV_of_the_valence_band_top_percent": {"O 2p": 96, "Si 3p": 2, "the rest": 2}, "shares_within_0.3_eV_of_the_conduction_band_bottom_percent": {"Si 3p": 2, "O 2p": 2, "Sc 3d": 1, "the rest": 95}, "shares_of_the_highest_filled_state_percent": {"O 2p": 97, "Si 3p": 1, "the rest": 2}, "shares_of_the_lowest_empty_state_percent": {"Si 3p": 2, "the rest": 98}}, "ground_state": {"method": "r²SCAN", "program": "our DFT code", "energy_above_hull_meV_per_atom": 0, "magnetic_order": "none"}, "notes_on_the_results": {"notes": ["The highest energy at which K 3p holds most of the states is −11.06 eV, and the next band begins 1.85 eV above that.", "The rest of the states lies in shells that aren't named, such as most elements' outer s, or in no orbital, as between the atoms. At the conduction-band bottom it is so large that the named shells are a poor description. Most metals' empty p shells aren't projected on, so their neighbours' counts and shares take in part of that weight."]}, "run_times": {"this_property": ["Our DFT code, r²SCAN single point with density of states (36 atoms, 4×4×4 k-mesh, 9×9×9 k-mesh for the density of states): 60 s on 16 vCPUs (AMD EPYC)."]}}